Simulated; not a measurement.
{"formula": "Ba8SnGe2", "space_group": "C2/m", "property": "relaxed structure and formation energy", "method": {"name": "r²SCAN", "program": "dft", "known_error": "On alloys and other crystals with few anions or none in our tests, it missed measured formation enthalpies by 0.05 eV per atom and volumes by 1.5% on average. Its competing phases and elements may have used any of our builds. Put on one zero, their energies agreed within 0.13 meV per atom in nine of ten, but about one magnetic run in fifty ended in another state."}, "notes": ["The values with spin–orbit coupling rest on a further run, with no atom moved and the spins started along c. All the others leave it out.", "The hull is built from a list of measured and predicted phases of these elements, in the same method. Most of those were relaxed by a learned potential and then loosely by DFT, which in a few left the potential's cell as it was.", "The states at the Fermi level are averaged over about 0.1 eV.", "A label such as Ba1 counts that element's sites, in the structure's order.", "The formation energy is relative to bcc Ba, grey Sn and diamond Ge.", "Our list of phases has no other structure of this formula, so none was compared.", "r²SCAN puts grey tin, the reference for Sn, about 0.1 eV per atom too far below white tin, the metal (against the real difference in Mehl et al., arXiv:2010.07168). So a metal's formation energy can be about 0.1 eV too high for each Sn atom, as our fit to measured intermetallics also finds, with a wide scatter. That changes its energy above the hull only where elemental Sn is a competing phase."], "caution": "Some of these results are doubtful; see the notes after them.", "structure": {"cell": {"a": 21.343, "b": 5.752, "c": 8.117, "beta": 102.49}, "sites": [["Ba", "4i", 0.0915, 0, 0.436], ["Ba", "4i", 0.1686, 0, 0.9572], ["Ba", "4i", 0.2918, 0, 0.669], ["Ba", "4i", 0.4588, 0, 0.207], ["Sn", "2a", 0, 0, 0], ["Ge", "4i", 0.3032, 0, 0.2734]], "relaxed_in": "r²SCAN", "before_relaxation": {"source": "a calculated one from the Alexandria database", "space_group": "C2/m", "cell": {"a": 21.604, "b": 5.73, "c": 8.196, "beta": 104.26}, "sites": [["Ba", "4i", 0.0912, 0, 0.438], ["Ba", "4i", 0.1691, 0, 0.9599], ["Ba", "4i", 0.2912, 0, 0.6698], ["Ba", "4i", 0.4583, 0, 0.2077], ["Sn", "2a", 0, 0, 0], ["Ge", "4i", 0.3061, 0, 0.2771]]}}, "values": {"formation_energy_eV_per_atom": -0.471, "energy_above_hull_meV_per_atom": 87, "cohesive_energy_eV_per_atom": 2.95, "band_gap_eV": 0.0, "states_at_fermi_level_per_eV_per_atom": 0.38, "unenhanced_sommerfeld_coefficient_mJ_per_K2_per_mol_of_atoms": 0.9, "density_g_per_cm3": 4.65, "volume_Å3_per_atom": 44.22, "magnetic_order": "antiferromagnetic", "kind_of_order_is_decided_in_this_method": true, "net_moment_μB_per_formula_unit": 0.0, "formation_energy_with_spin_orbit_eV_per_atom": -0.472, "band_gap_with_spin_orbit_eV": 0.0, "states_at_fermi_level_with_spin_orbit_per_eV_per_atom": 0.37, "dimensions_of_bonding": 3, "is_polar": false, "nearest_neighbours_Å": {"Ba–Ge": 3.27, "Ba–Sn": 3.54}, "neighbours": {"Ba1": "1 Sn at 3.65 Å, 10 Ba at 4.02 to 4.54 Å and 2 Ge at 4.07 Å", "Ba2": "3 Ge (1 at 3.41 and 2 at 3.55 Å), 1 Sn at 3.69 Å and 9 Ba at 3.88 to 4.54 Å", "Ba3": "3 Ge (1 at 3.27 and 2 at 3.61 Å) and 8 Ba at 3.88 to 4.28 Å", "Ba4": "1 Ge at 3.48 Å, 2 Sn at 3.54 Å and 7 Ba at 3.98 to 4.38 Å", "Sn": "8 Ba (4 at 3.54, 2 at 3.65 and 2 at 3.69 Å) [cube]", "Ge": "9 Ba (7 at 3.27 to 3.61 and 2 at 4.07 Å) [2 more Ba at 4.86 to 4.97 Å]"}, "lowest_mixture_of_other_formulas": [{"formula": "Ba2Ge", "space_group": "Pnma", "share_of_atoms": 0.545, "formation_energy_eV_per_atom": -0.64, "structure_is_from": "the Materials Project"}, {"formula": "Ba2Sn", "space_group": "Pnma", "share_of_atoms": 0.273, "formation_energy_eV_per_atom": -0.769, "structure_is_from": "the Materials Project"}, {"formula": "Ba", "share_of_atoms": 0.182}], "energy_above_that_mixture_meV_per_atom": 87}, "notes_on_the_results": {"notes": ["DFT reaches this structure both by itself and after a learned potential has taken the relaxation's first steps. No distortion of lower symmetry was looked for, except any that an order of spins or orbitals brings, so the crystal may be unstable against one.", "DFT often gives a metal weak moments that the real one lacks, so this one's may not be real.", "With spin–orbit coupling it has no gap, as the last band that the electrons could fill and the next overlap by at least 0.03 eV. Without it there is none, as they overlap by at least 0.04 eV. The two overlaps come from different k-points, so a change in them needn't all be the coupling's. With so many states at the Fermi level, that doesn't mean that it is near a gap."]}, "run_times": {"relaxation_and_ground_state": ["The learned potential PET-MAD, first guess at the structure, which DFT may not use (11 atoms): 18 s on 4 vCPUs (AMD EPYC).", "r²SCAN single point, 3 runs (11 atoms): from 15 s (72 k-points, light settings) to 19 s (24 k-points, spin-polarised) on 4 vCPUs (AMD EPYC), summing to 52 s.", "r²SCAN single point, 13 runs (spin-polarised, light settings): from 10 s (11 atoms, 72 k-points) to 53 s (22 atoms, 36 k-points) on 16 vCPUs (AMD EPYC), summing to 6.2 min.", "r²SCAN relaxation, 6 runs (spin-polarised): from 18 s (11 atoms, 36 k-points, 5 steps) to 82 s (22 atoms, 100 k-points, 7 steps) on 16 vCPUs (AMD EPYC), summing to 4.2 min.", "r²SCAN relaxation, 2 runs (11 atoms, 100 k-points, spin-polarised): 27 min (11 steps) and 39 min (16 steps) on 16 vCPUs (AMD EPYC).", "r²SCAN relaxation (11 atoms, 200 k-points, spin-polarised, 2 steps): 4.1 min on 32 vCPUs (AMD EPYC).", "r²SCAN single point (11 atoms, 200 k-points, spin-polarised): 6.8 min on 16 vCPUs (AMD EPYC).", "r²SCAN single point with band energies (22 atoms, 100 k-points, bands at 92 k-points, spin-polarised): 1.7 min on 16 vCPUs (AMD EPYC).", "r²SCAN single point with density of states, 2 runs (22 atoms, 30 k-points, 240-point k-mesh for the density of states, spin-polarised): 7.2 to 9.9 min each on 16 vCPUs (AMD EPYC).", "r²SCAN+SOC single point with density of states (22 atoms, 30 k-points, 240-point k-mesh for the density of states): 30 min on 16 vCPUs (AMD EPYC).", "r²SCAN+SOC single point with band energies (22 atoms, 30 k-points, bands at 15 k-points): 2.0 min on 16 vCPUs (AMD EPYC).", "Together these used 38 vCPU-hours."]}}